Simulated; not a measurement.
{"material": "amorphous Ti₆₂Ba₁₉Si₁₂Bi₇ oxide", "nominal_atomic_percent": {"Ba": 6.85, "Bi": 2.52, "O": 63.96, "Si": 4.32, "Ti": 22.34}, "how_its_cells_were_made": "The learned potential PET-MAD-S 1.6 cooled 6 melts of about 99 atoms (starting temperature 3100 to 3600 K) at 69 to 79 K/ps, with its pressure corrected to DFT's, to 45% of their starting temperature, and then to 300 K in a few ps. VASP, in r²SCAN+rVV10 without spin, then relaxed each glass's atoms and volume at 0 K. Springs kept the hot anions from pairing. So fast a quench leaves more disorder than a real glass has, and the composition may really crystallise or unmix.", "cell": "Number 6 of 6. One cell's values scatter about the glass's.", "atoms_in_the_cell": {"Ba": 7, "Bi": 2, "O": 62, "Si": 4, "Ti": 22}, "structure": {"method": "A learned potential's quench, last relaxed in r²SCAN+rVV10 by our DFT code.", "cubic_cell_side_angstrom": 10.861, "positions_angstrom": {"Ba": [[2.59, 4.18, 6.58], [9.85, 1.67, 6.23], [4.1, 7.01, 0.77], [4.66, 7.12, 5.0], [0.87, 8.86, 2.77], [2.46, 0.19, 6.71], [0.2, 4.81, 2.67]], "Bi": [[4.99, 8.61, 8.32], [8.11, 8.08, 0.61]], "O": [[6.2, 1.36, 4.95], [6.4, 1.76, 1.32], [6.28, 3.44, 3.14], [10.73, 8.59, 10.44], [1.81, 7.04, 9.04], [4.73, 5.13, 9.96], [0.46, 2.02, 10.69], [6.55, 4.14, 7.49], [9.14, 3.52, 1.06], [6.05, 8.82, 0.88], [1.61, 2.08, 5.2], [4.62, 2.32, 7.03], [9.72, 0.35, 8.62], [5.03, 10.64, 7.26], [6.9, 7.03, 8.91], [8.2, 6.17, 5.85], [4.97, 5.63, 2.83], [2.51, 0.05, 3.73], [9.87, 0.74, 1.66], [1.31, 6.64, 6.44], [7.52, 4.66, 9.81], [7.76, 9.87, 4.68], [3.52, 8.56, 2.82], [9.18, 8.36, 6.19], [10.27, 4.77, 5.6], [6.58, 8.65, 6.67], [3.14, 8.46, 7.08], [9.65, 6.29, 0.41], [5.97, 10.8, 2.8], [7.14, 6.15, 1.22], [8.12, 1.92, 10.16], [7.94, 10.66, 0.44], [3.82, 3.64, 1.18], [1.42, 10.69, 9.21], [7.96, 3.38, 5.64], [4.76, 6.3, 7.52], [0.25, 4.89, 9.99], [4.1, 10.85, 1.14], [0.62, 8.91, 7.48], [7.27, 1.36, 7.87], [9.48, 3.48, 8.75], [5.72, 2.76, 9.52], [8.91, 8.82, 2.63], [4.77, 9.74, 4.81], [1.03, 2.22, 2.38], [1.44, 6.72, 1.1], [8.55, 4.89, 3.56], [0.93, 2.44, 7.7], [4.93, 4.26, 5.18], [2.53, 3.69, 9.38], [3.67, 1.25, 9.55], [4.37, 1.91, 3.28], [1.45, 10.78, 1.04], [2.67, 3.94, 3.69], [10.28, 10.74, 4.23], [6.99, 7.09, 3.76], [7.97, 1.47, 3.12], [8.44, 9.17, 8.94], [6.04, 10.75, 9.67], [10.18, 7.18, 4.29], [9.65, 6.72, 8.0], [3.44, 9.15, 10.06]], "Si": [[8.67, 4.74, 5.18], [0.5, 1.22, 1.21], [1.78, 7.73, 7.58], [6.2, 1.67, 3.13]], "Ti": [[6.88, 5.46, 2.79], [2.36, 1.96, 3.66], [5.97, 10.62, 0.8], [8.86, 10.64, 3.29], [7.99, 0.2, 9.36], [9.24, 4.67, 10.48], [10.79, 9.75, 9.0], [4.36, 3.89, 2.97], [4.07, 10.22, 3.03], [2.81, 10.69, 10.52], [5.22, 1.28, 8.52], [0.72, 3.14, 9.28], [8.17, 7.85, 7.73], [7.68, 3.13, 8.72], [5.91, 5.5, 8.61], [5.96, 3.08, 5.93], [10.25, 6.66, 6.22], [8.28, 1.81, 1.14], [8.47, 7.96, 4.44], [6.16, 10.35, 5.67], [4.08, 3.44, 10.28], [0.54, 6.78, 10.46]]}}, "density": {"method": "The volume that VASP's r²SCAN+rVV10 gave after the learned potential's quench.", "known_error": "It was 4% from the measured density (root mean square) in 45 oxide glasses and dense films.", "g_per_cm3": 4.58}, "thermal_conductivity": {"method": "Calculated by the harmonic theory of Allen and Feldman, in r²SCAN+rVV10 without spin, by our plane-wave PAW DFT code. That relaxed the cell's atoms again at its volume, to 0.003 eV/Å, and found its force constants by perturbation theory, at 500 eV and Γ. They were interpolated to 4×4×4 wavevectors, with the long-ranged forces of the Born charges. A mode's diffusivity sums its couplings to the others by the heat flux, and we gave that sum's delta function a Gaussian's standard deviation of 1.2 meV, which is four spacings of the lower half of the modes. The modes have Bose–Einstein statistics, and the structure is frozen at every temperature. Anharmonicity, the long free paths of sound waves, any electrons' heat and a film's interfaces are left out.", "known_error": "It usually reads low, and it failed its check on films. For about 55 bulk oxide glasses at room temperature, it gave a median 0.8 of the measured value, and 0.65 to 1.1 for eight in ten. About a quarter of those were measured as diffusivities, which we multiplied by our own heat capacities. For 19 oxide and nitride films the median was 0.8 too, but that range was 0.5 to 1.6, and it predicted the changes between one laboratory's films no better than assuming none. In–Zn and In–Ga–Zn oxides read 0.45 to 0.75, and no oxide of Hf or Zr could be checked. Other temperatures are nearly unchecked, and the cold values can be much lower still, as Si₃N₄'s was at 100 K.", "at_300_k_w_per_m_k": 0.781, "along_x_y_and_z_at_300_k_w_per_m_k": [0.778, 0.783, 0.782], "by_temperature_w_per_m_k": {"100 K": 0.373, "150 K": 0.525, "200 K": 0.638, "250 K": 0.721, "300 K": 0.781, "400 K": 0.858, "500 K": 0.902, "600 K": 0.929}}, "dielectric_response": {"method": "Perturbation theory in r²SCAN+rVV10 by our DFT code, on a shifted 2×2×2 mesh, with the ions' part from the harmonic modes at Γ. One soft mode can dominate that part in a cell.", "known_error": "These weren't themselves checked against measurements. In 356 oxide cells both constants were a median 2% above those of a method in VASP, whose static constant erred by about 25% against measured oxides. That one was 1.6 to 1.8 times too high for five of nine films with much La or Zr, and only 0.4 to 0.6 of the four highest measured constants, those of Nb₂O₅, SrTa₂O₆, LaLuO₃ and a bismuth borate.", "electronic_dielectric_constant": 4.42, "static_dielectric_constant": 20.2, "mean_born_charges_e": {"Ba": 2.95, "Bi": 4.6, "O": -2.37, "Si": 3.68, "Ti": 4.64}}, "run_times": ["r²SCAN+rVV10 relaxation, perturbation theory with a field and Allen–Feldman sums in our DFT code (97 atoms): 513 s on 16 vCPUs (AMD EPYC)."]}